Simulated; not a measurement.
{"formula": "RhPS", "space_group": "P2_13", "property": "relaxed structure and formation energy", "method": {"name": "r²SCAN", "program": "dft", "known_error": "On compounds other than oxides and halides in our tests, it missed measured formation enthalpies by 0.06 eV per atom and volumes by 1.6% on average. Its competing phases and elements may have used any of our builds. Put on one zero, their energies agreed within 0.13 meV per atom in nine of ten, but about one magnetic run in fifty ended in another state."}, "notes": ["A learned potential took the relaxation's first steps, and DFT finished it. No distortion of lower symmetry was looked for, except any that an order of spins or orbitals brings, so the crystal may be unstable against one.", "The hull is built from a list of measured and predicted phases of these elements, in the same method. Most of those were relaxed by a learned potential and then loosely by DFT, which in a few left the potential's cell as it was.", "In our tests the cohesive energies of 22 transition metals missed by 0.4 eV per atom on average, and a compound carries its elements' errors in proportion.", "The formation energy is relative to fcc Rh, black P (measured enthalpies usually start from red P or else from white P, which lies higher) and orthorhombic S₈.", "The relaxed crystal is itself among the listed phases, one from the Materials Project.", "The gap in r²SCAN is typically 20 to 30% too narrow, by our tests."], "values": {"formation_energy_eV_per_atom": -0.853, "energy_above_hull_meV_per_atom": 17, "cohesive_energy_eV_per_atom": 4.78, "band_gap_eV": 1.68, "gap_is_direct": false, "least_direct_gap_eV": 1.93, "density_g_per_cm3": 6.07, "volume_Å3_per_atom": 15.14, "magnetic_order": "none", "dimensions_of_bonding": 3, "is_polar": false, "nearest_neighbours_Å": {"P–S": 2.15, "Rh–P": 2.35}, "neighbours": {"Rh": "3 P at 2.35 Å and 3 S at 2.41 Å [RhP₃S₃ octahedron, angles 86 to 96°]", "P": "1 S at 2.15 Å and 3 Rh at 2.35 Å", "S": "1 P at 2.15 Å and 3 Rh at 2.41 Å"}, "shortest_distances_of_other_pairs_Å": {"Rh–Rh": 3.95}, "lowest_mixture_of_other_formulas": [{"formula": "RhP2", "space_group": "P2_1/c", "share_of_atoms": 0.5, "formation_energy_eV_per_atom": -0.741, "structure_is_from": "the Materials Project"}, {"formula": "RhS2", "space_group": "Pnma", "share_of_atoms": 0.5, "formation_energy_eV_per_atom": -0.568, "structure_is_by_analogy": true}], "energy_above_that_mixture_meV_per_atom": -198}, "measured": ["Measured on RhPS (pyrite type): density 6.14 g/cm³ (298 K, X-ray density)."], "structure": {"cell": {"a": 5.664}, "sites": [["Rh", "4a", 0.0065, 0.0065, 0.0065], ["P", "4a", 0.6097, 0.6097, 0.6097], ["S", "4a", 0.39, 0.39, 0.39]], "relaxed_in": "r²SCAN", "before_relaxation": {"source": "a calculated one from the Materials Project", "space_group": "P2_13", "cell": {"a": 5.663}, "sites": [["Rh", "4a", 0.0065, 0.0065, 0.0065], ["P", "4a", 0.6095, 0.6095, 0.6095], ["S", "4a", 0.3905, 0.3905, 0.3905]]}}, "notes_on_the_results": {"notes": ["Through its 3 S, Rh shares corners with 6 Rh (Rh–S–Rh 114°). That count leaves out P.", "The crystal lies 17 meV per atom above another structure of this formula, one from Alexandria in space group Pca2_1. That structure has a formation energy of −0.869 eV per atom and 15.2 Å³ per atom, and is listed with 12 atoms in its primitive cell. On its own mesh of k-points, that structure's gap is 1.6 eV in r²SCAN.", "No moments survive from a start with parallel spins.", "The band gap is indirect, from a point near k = (0.43, 0, 0.41) to a point near k = (0.33, 0.12, 0.02). The least direct gap lies at a point near k = (0.42, 0, 0.34). Here k is in the reciprocal axes of the conventional cell."]}, "run_times": {"relaxation_and_ground_state": ["The learned potential PET-MAD, first guess at the structure, which DFT may not use (12 atoms): 18 s on 4 vCPUs (AMD EPYC).", "r²SCAN single point, 2 runs (12 atoms): 10 s (54 k-points, spin-polarised) and 10 s (250 k-points) on 4 vCPUs (AMD EPYC).", "r²SCAN relaxation (12 atoms, 54 k-points, 5 steps): 9 s on 4 vCPUs (AMD EPYC).", "r²SCAN single point with band energies, 4 runs (12 atoms, 54 k-points): from 9 s (bands at 33 k-points) to 11 s (bands at 35 k-points) on 4 vCPUs (AMD EPYC), summing to 41 s.", "Together these used 5.9 vCPU-minutes."]}}